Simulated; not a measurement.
{"material": "VPd₂ on GaN(10-10)", "family": "contacts to nitride semiconductors", "design": {"semiconductor": "GaN", "face": "(10-10)", "contact": "VPd2"}, "name": "VPd₂ on GaN(10-10)", "semiconductor": "GaN", "semiconductor_face": "(10-10)", "contact": "VPd2", "contact_structure": "relaxed from COD 1523676", "contact_space_group": "Immm", "spin": "none, so any magnetic order is left out", "terminating_element": null, "segregated_element": null, "method": "Periodic cells of alternating semiconductor and contact, each with two interfaces and its own orientation of the contact, which takes the strain. The learned potential PET-MAD chose each cell's endings and arrangement. Our DFT code then relaxed all but the semiconductor's middle in r²SCAN (PAW, 480 eV). A barrier joins r²SCAN's Fermi level to the bulk's HSE06 band edges through the electrostatic potential in that middle, with spin–orbit coupling in the valence edge. It and the interface energy are means of the cell's two interfaces. The interface energy is against the bulk semiconductor and the strained contact, whose strain energy is the learned potential's, at the chemical potentials given, which are in the middle of any range that is left free, and against the pure element for any added atoms. That with no reservoir has each cell at the potentials that favour it least, of those that the two crystals allow. A relaxation has settled once its forces are under 0.12 eV/Å and the next step promises under 0.03 eV, or once they are under 0.35 eV/Å and two steps have gained under 0.03 eV.", "check_against_measurements": {"summary": "This method failed its comparison with measurements on such contacts. Against published electron barriers of 13 contacts on GaN and AlN, it was 1.16 eV off (root mean square), though studies of n-type and p-type layers differ by more than that among themselves. Within one study, the difference between two contacts was 1.00 eV off, which is worse than the 0.42 eV of predicting none. AlGaN₂, BN, most compounds and interface energies are unchecked. That comparison came before the search was made to favour stoichiometric faces, and a rerun of most of its cases was still worse than predicting none. The calculated gaps of GaN and AlN are 3.15 and 5.61 eV, against a measured 3.43 (Liu et al., MRS Proceedings) and 6.02 (Physical Review B 82, 075208, 2010). So these values are this method's, and aren't known to be a real contact's.", "properties": {}}, "notes": ["every interface is clean and at 0 K; the search lets the outer 3 to 4 Å of each crystal mix, which for a reactive metal can take up most or all of the contact, as that may be only 11 Å thick", "the search is short and can miss the lowest arrangement, and the barriers have no image lowering or band bending", "the k-mesh is shifted to leave out the zone's centre, so states at a band's very edge aren't sampled; a negative barrier means that the Fermi level lies in the band, and its size is rough", "VASP supplied the band edges' small steps from the k-mesh to the true extrema, and the spin–orbit shift", "in choosing the cells, any more or less N than a stoichiometric face has was priced at whichever end of the semiconductor's range of chemical potentials favours it least"], "caution": "Some of these results are doubtful; see the notes after them.", "electron_barrier_eV": 0.61, "hole_barrier_eV": 2.54, "hse06_band_gap_eV": 3.15, "interface_energy_J_per_m2": 1.53, "interface_energy_with_no_reservoir_J_per_m2": 1.58, "values_are": "means over the cells", "cells_without_a_result": 0, "barrier_standard_error_eV": 0.19, "barrier_standard_error_is": "from the 0.27 eV by which such a contact's cells usually scatter", "chemical_potentials_against_the_elements_eV": {"Ga": -0.65, "N": -0.65, "V": -0.42, "Pd": -0.21}, "cells": [{"contact_face": "(011)", "contact_strains_percent": [0.9, -0.3], "area_angstrom2": 49.7, "formula": "Ga45N45Pd32V17", "electron_barrier_eV": 0.6, "hole_barrier_eV": 2.55, "interface_energy_J_per_m2": 1.81, "k_mesh": [4, 4, 1], "largest_force_eV_per_angstrom": 0.118, "relaxation_settled": true, "thickest_mixed_layer_angstrom": 1.6, "contact_atoms": 49, "contact_atoms_over_3.6_angstrom_from_the_semiconductors": 30, "structure_from_the_learned_potential": {"lattice_angstrom": [[-3.188, 5.194, 0.0], [-6.377, -5.194, 0.0], [2.03, 2.119, 35.435]], "species": ["Pd", "Pd", "Pd", "Pd", "Pd", "Pd", "Pd", "Pd", "V", "Ga", "V", "Ga", "Ga", "N", "N", "N", "V", "N", "Ga", "N", "Ga", "N", "Ga", "N", "Ga", "N", "Ga", "N", "Ga", "Ga", "N", "Ga", "N", "Ga", "N", "Ga", "N", "Ga", "N", "Ga", "N", "Ga", "N", "Ga", "N", "Ga", "N", "Ga", "N", "Ga", "N", "Ga", "N", "Ga", "N", "Ga", "N", "Ga", "N", "Ga", "N", "Ga", "N", "Ga", "N", "Ga", "N", "Ga", "N", "Ga", "N", "Ga", "N", "Ga", "N", "Ga", "N", "Ga", "Ga", "Ga", "N", "N", "N", "N", "Ga", "N", "Ga", "Ga", "N", "Ga", "N", "Ga", "Ga", "N", "N", "N", "N", "Ga", "N", "Ga", "Ga", "V", "V", "Pd", "Pd", "Pd", "Pd", "Pd", "Pd", "Pd", "Pd", "V", "V", "V", "V", "Pd", "Pd", "Pd", "Pd", "Pd", "Pd", "Pd", "Pd", "V", "V", "V", "V", "Pd", "Pd", "Pd", "Pd", "Pd", "Pd", "Pd", "Pd", "V", "V", "V", "V"], "cartesian_positions_angstrom": [[-4.06, -0.718, -12.747], [-3.298, 1.956, -12.638], [-4.957, -3.317, -12.648], [-8.941, -0.667, -12.531], [-5.685, 1.178, -11.676], [-1.024, 1.196, -11.346], [-6.579, -1.366, -11.418], [-4.889, 3.729, -11.092], [-3.34, 0.49, -10.602], [-4.207, -2.002, -10.604], [-7.995, 0.683, -10.191], [-2.969, 2.998, -9.48], [-6.554, -2.465, -9.202], [-6.21, -4.429, -9.141], [-3.855, 1.063, -9.028], [-6.606, 0.623, -8.986], [-5.706, 2.108, -9.008], [-3.117, -2.004, -7.49], [-3.24, 0.009, -7.436], [-3.168, 3.306, -7.437], [-3.193, 5.236, -7.345], [-6.36, -1.973, -7.334], [-6.403, -0.063, -7.19], [-1.648, 0.644, -6.505], [-4.737, -2.615, -6.467], [-4.775, 0.623, -6.395], [-1.622, 2.6, -6.459], [-7.993, 0.641, -6.38], [-4.706, 2.607, -6.426], [-4.776, -0.012, -4.559], [-4.772, -1.962, -4.629], [-1.602, 0.017, -4.611], [-4.778, 3.251, -4.621], [-7.98, -0.007, -4.555], [-7.974, -1.966, -4.617], [-6.377, -2.595, -3.682], [-6.377, -4.552, -3.682], [-3.188, -2.595, -3.682], [-6.377, 0.642, -3.682], [-3.188, 2.599, -3.682], [-3.188, 0.642, -3.682], [-3.188, 0.002, -1.841], [-3.188, -1.955, -1.841], [-6.377, -5.192, -1.841], [-3.188, 3.239, -1.841], [-6.377, 0.002, -1.841], [-6.377, -1.955, -1.841], [-4.783, -2.595, -0.92], [-7.971, 0.642, -0.92], [-4.783, 2.599, -0.92], [-4.783, 0.642, -0.92], [-7.971, -2.595, -0.92], [-1.594, 0.642, -0.92], [-1.594, 0.002, 0.92], [-4.783, 3.239, 0.92], [-7.971, 0.002, 0.92], [-7.971, -1.955, 0.92], [-4.783, 0.002, 0.92], [-4.783, -1.955, 0.92], [-3.188, -2.595, 1.841], [-6.377, 0.642, 1.841], [-3.188, 2.599, 1.841], [-3.188, 0.642, 1.841], [-6.377, -2.595, 1.841], [-6.377, -4.552, 1.841], [-6.377, -5.192, 3.682], [-3.188, 3.239, 3.682], [-6.377, 0.002, 3.682], [-6.377, -1.955, 3.682], [-3.188, 0.002, 3.682], [-3.188, -1.955, 3.682], [-4.782, 2.592, 4.585], [-4.784, 0.638, 4.624], [-7.969, -2.593, 4.591], [-1.596, 0.646, 4.596], [-4.783, -2.589, 4.588], [-7.968, 0.647, 4.597], [-1.599, -0.008, 6.403], [-7.958, -0.0, 6.407], [-4.789, 0.002, 6.458], [-4.784, -1.95, 6.442], [-4.779, 3.231, 6.444], [-7.971, -1.955, 6.455], [-6.374, -4.541, 7.305], [-3.191, 2.568, 7.338], [-3.167, 0.628, 7.373], [-6.381, 2.6, 7.34], [-6.366, -2.576, 7.362], [-6.402, 0.646, 7.396], [-3.173, 5.123, 9.044], [-3.192, -1.93, 9.173], [-3.122, 0.005, 9.2], [-6.459, 0.02, 9.23], [-3.196, 3.197, 9.212], [-6.357, -1.911, 9.22], [-4.767, 0.65, 10.005], [-1.482, 0.608, 10.127], [-1.578, 2.633, 10.14], [-8.113, 0.663, 10.181], [-4.821, 2.73, 10.217], [-4.743, -2.512, 10.232], [-6.44, -4.372, 11.529], [-4.902, 0.706, 11.801], [-3.168, -2.474, 12.357], [-7.172, 0.059, 12.505], [-2.399, 0.098, 12.52], [-7.956, -2.494, 12.603], [-3.233, 4.601, 13.643], [-5.578, -3.213, 13.654], [-4.028, 2.02, 13.707], [-4.785, -0.69, 13.755], [-6.367, 1.274, 14.802], [-2.386, -1.327, 14.824], [-7.136, -1.332, 14.85], [-1.568, 1.235, 14.859], [-3.886, 0.538, 16.015], [-3.073, 3.144, 15.994], [-4.686, -2.088, 16.034], [-8.678, 0.537, 15.98], [-1.538, -0.152, 17.103], [-7.12, -2.757, 17.112], [-5.515, 2.443, 17.076], [-6.327, -0.158, 17.072], [-4.655, -3.506, 18.247], [-3.855, -0.915, 18.242], [-8.635, -0.867, 18.241], [-3.053, 1.728, 18.243], [-5.376, 0.973, 19.369], [-4.576, 3.578, 19.406], [-6.157, -1.621, 19.425], [-0.579, 0.983, 19.437], [-3.04, 0.276, 20.456], [-2.233, 2.902, 20.478], [-3.808, -2.325, 20.5], [-7.786, 0.306, 20.51], [-6.063, -3.021, 21.727], [-5.335, -0.431, 21.688], [-3.682, 4.774, 21.652], [-4.602, 2.072, 21.609]]}, "structure_relaxed_in_r2scan": {"lattice_angstrom": [[-3.188, 5.194, 0.0], [-6.377, -5.194, 0.0], [2.063, 2.112, 35.399]], "species": ["Pd", "Pd", "Pd", "Pd", "Pd", "Pd", "Pd", "Pd", "V", "Ga", "V", "Ga", "Ga", "N", "N", "N", "V", "N", "Ga", "N", "Ga", "N", "Ga", "N", "Ga", "N", "Ga", "N", "Ga", "Ga", "N", "Ga", "N", "Ga", "N", "Ga", "N", "Ga", "N", "Ga", "N", "Ga", "N", "Ga", "N", "Ga", "N", "Ga", "N", "Ga", "N", "Ga", "N", "Ga", "N", "Ga", "N", "Ga", "N", "Ga", "N", "Ga", "N", "Ga", "N", "Ga", "N", "Ga", "N", "Ga", "N", "Ga", "N", "Ga", "N", "Ga", "N", "Ga", "Ga", "Ga", "N", "N", "N", "N", "Ga", "N", "Ga", "Ga", "N", "Ga", "N", "Ga", "Ga", "N", "N", "N", "N", "Ga", "N", "Ga", "Ga", "V", "V", "Pd", "Pd", "Pd", "Pd", "Pd", "Pd", "Pd", "Pd", "V", "V", "V", "V", "Pd", "Pd", "Pd", "Pd", "Pd", "Pd", "Pd", "Pd", "V", "V", "V", "V", "Pd", "Pd", "Pd", "Pd", "Pd", "Pd", "Pd", "Pd", "V", "V", "V", "V"], "cartesian_positions_angstrom": [[-4.119, -0.672, -12.703], [-3.337, 1.97, -12.61], [-5.031, -3.283, -12.612], [-8.994, -0.644, -12.532], [-5.737, 1.24, -11.652], [-1.08, 1.236, -11.288], [-6.652, -1.321, -11.364], [-4.92, 3.794, -11.114], [-3.38, 0.51, -10.594], [-4.189, -2.016, -10.597], [-8.018, 0.667, -10.223], [-3.012, 3.049, -9.544], [-6.492, -2.468, -9.204], [-6.205, -4.44, -9.13], [-3.869, 1.069, -8.994], [-6.654, 0.608, -8.958], [-5.68, 2.022, -9.021], [-3.102, -2.002, -7.471], [-3.24, -0.011, -7.434], [-3.146, 3.317, -7.43], [-3.188, 5.236, -7.34], [-6.344, -1.974, -7.324], [-6.405, -0.063, -7.179], [-1.644, 0.648, -6.496], [-4.712, -2.612, -6.474], [-4.778, 0.63, -6.387], [-1.614, 2.602, -6.471], [-7.993, 0.651, -6.367], [-4.699, 2.616, -6.443], [-4.776, -0.011, -4.569], [-4.77, -1.961, -4.616], [-1.603, 0.016, -4.623], [-4.775, 3.25, -4.612], [-7.98, -0.008, -4.561], [-7.972, -1.966, -4.61], [-6.377, -2.595, -3.682], [-6.377, -4.552, -3.682], [-3.188, -2.595, -3.682], [-6.377, 0.642, -3.682], [-3.188, 2.599, -3.682], [-3.188, 0.642, -3.682], [-3.188, 0.002, -1.841], [-3.188, -1.955, -1.841], [-6.377, -5.192, -1.841], [-3.188, 3.239, -1.841], [-6.377, 0.002, -1.841], [-6.377, -1.955, -1.841], [-4.783, -2.595, -0.92], [-7.971, 0.642, -0.92], [-4.783, 2.599, -0.92], [-4.783, 0.642, -0.92], [-7.971, -2.595, -0.92], [-1.594, 0.642, -0.92], [-1.594, 0.002, 0.92], [-4.783, 3.239, 0.92], [-7.971, 0.002, 0.92], [-7.971, -1.955, 0.92], [-4.783, 0.002, 0.92], [-4.783, -1.955, 0.92], [-3.188, -2.595, 1.841], [-6.377, 0.642, 1.841], [-3.188, 2.599, 1.841], [-3.188, 0.642, 1.841], [-6.377, -2.595, 1.841], [-6.377, -4.552, 1.841], [-6.377, -5.192, 3.682], [-3.188, 3.239, 3.682], [-6.377, 0.002, 3.682], [-6.377, -1.955, 3.682], [-3.188, 0.002, 3.682], [-3.188, -1.955, 3.682], [-4.782, 2.592, 4.597], [-4.785, 0.638, 4.615], [-7.97, -2.592, 4.607], [-1.596, 0.647, 4.587], [-4.786, -2.59, 4.6], [-7.968, 0.646, 4.589], [-1.604, -0.004, 6.408], [-7.96, 0.002, 6.414], [-4.794, 0.002, 6.464], [-4.794, -1.95, 6.44], [-4.781, 3.234, 6.44], [-7.974, -1.954, 6.461], [-6.377, -4.537, 7.294], [-3.197, 2.572, 7.363], [-3.174, 0.634, 7.355], [-6.388, 2.604, 7.35], [-6.371, -2.574, 7.396], [-6.402, 0.65, 7.383], [-3.183, 5.118, 9.047], [-3.206, -1.915, 9.157], [-3.128, 0.017, 9.204], [-6.474, 0.024, 9.242], [-3.209, 3.199, 9.226], [-6.369, -1.908, 9.239], [-4.773, 0.678, 9.999], [-1.482, 0.612, 10.094], [-1.597, 2.64, 10.192], [-8.126, 0.674, 10.159], [-4.852, 2.754, 10.23], [-4.738, -2.491, 10.279], [-6.427, -4.369, 11.52], [-4.908, 0.661, 11.794], [-3.149, -2.498, 12.336], [-7.146, 0.021, 12.465], [-2.38, 0.083, 12.449], [-7.878, -2.527, 12.632], [-3.216, 4.608, 13.58], [-5.493, -3.225, 13.621], [-3.983, 2.015, 13.607], [-4.76, -0.696, 13.729], [-6.319, 1.302, 14.78], [-2.358, -1.339, 14.783], [-7.099, -1.361, 14.835], [-1.538, 1.224, 14.822], [-3.861, 0.548, 15.96], [-3.062, 3.141, 15.937], [-4.671, -2.088, 16.025], [-8.655, 0.532, 15.939], [-1.518, -0.16, 17.066], [-7.108, -2.753, 17.076], [-5.493, 2.443, 17.053], [-6.3, -0.154, 17.05], [-4.646, -3.507, 18.229], [-3.838, -0.906, 18.231], [-8.626, -0.854, 18.218], [-3.053, 1.74, 18.22], [-5.378, 0.982, 19.363], [-4.584, 3.587, 19.384], [-6.156, -1.607, 19.391], [-0.59, 0.998, 19.403], [-3.033, 0.292, 20.446], [-2.235, 2.912, 20.47], [-3.806, -2.314, 20.49], [-7.796, 0.311, 20.487], [-6.092, -3.004, 21.698], [-5.347, -0.415, 21.68], [-3.72, 4.8, 21.609], [-4.592, 2.121, 21.615]]}}, {"contact_face": "(011)", "contact_strains_percent": [5.4, -4.5], "area_angstrom2": 49.7, "formula": "Ga50N50Pd33V17", "electron_barrier_eV": 0.62, "hole_barrier_eV": 2.53, "interface_energy_J_per_m2": 1.25, "rough_electron_barriers_at_the_semiconductors_upper_and_lower_faces_from_the_field_in_its_middle_eV": [0.53, 0.72], "k_mesh": [6, 4, 1], "largest_force_eV_per_angstrom": 0.119, "relaxation_settled": true, "thickest_mixed_layer_angstrom": 1.7, "contact_atoms": 50, "contact_atoms_over_3.6_angstrom_from_the_semiconductors": 28, "structure_from_the_learned_potential": {"lattice_angstrom": [[0.0, 5.194, 0.0], [-9.565, 0.0, 0.0], [-2.271, -1.617, 38.016]], "species": ["Pd", "Pd", "Pd", "Pd", "Pd", "Pd", "Pd", "Pd", "Ga", "V", "V", "N", "Pd", "Ga", "Ga", "N", "V", "N", "Ga", "N", "N", "Ga", "N", "Ga", "N", "N", "Ga", "Ga", "N", "Ga", "N", "N", "Ga", "Ga", "N", "Ga", "N", "N", "N", "Ga", "Ga", "Ga", "Ga", "N", "Ga", "N", "Ga", "N", "Ga", "N", "Ga", "N", "Ga", "N", "Ga", "N", "Ga", "N", "Ga", "N", "Ga", "N", "Ga", "N", "Ga", "N", "Ga", "N", "Ga", "N", "Ga", "N", "Ga", "N", "Ga", "N", "Ga", "N", "Ga", "N", "Ga", "N", "Ga", "N", "Ga", "N", "Ga", "N", "Ga", "N", "Ga", "Ga", "Ga", "N", "N", "N", "Ga", "N", "Ga", "N", "Ga", "N", "N", "Ga", "Ga", "N", "Ga", "N", "N", "N", "Ga", "V", "Ga", "Pd", "V", "Pd", "Pd", "Pd", "Pd", "Pd", "Pd", "Pd", "V", "V", "V", "V", "Pd", "Pd", "Pd", "Pd", "Pd", "Pd", "Pd", "Pd", "V", "V", "V", "V", "Pd", "Pd", "Pd", "Pd", "Pd", "Pd", "Pd", "Pd", "V", "V", "V", "V"], "cartesian_positions_angstrom": [[-2.454, 2.182, -15.779], [-2.427, 4.782, -15.754], [-7.644, 3.508, -15.34], [-7.538, 0.896, -15.334], [-0.535, 0.934, -14.503], [-5.177, 2.246, -14.833], [-5.095, 4.839, -14.81], [-0.403, 3.51, -13.986], [-3.1, 3.445, -13.742], [-3.2, 0.802, -13.029], [-6.378, 0.841, -12.895], [-6.392, 2.648, -12.758], [-8.659, 0.315, -12.46], [-8.226, 2.949, -12.07], [-1.417, 2.59, -11.949], [-1.873, 0.674, -11.89], [-4.767, 2.679, -11.949], [-4.78, 0.753, -11.878], [-7.982, 5.201, -10.135], [-1.574, 3.228, -10.129], [-4.757, 3.253, -10.148], [-1.594, 5.176, -10.095], [-7.977, 3.232, -10.101], [-4.776, 5.216, -10.071], [-6.382, 0.636, -9.2], [-0.014, 0.636, -9.184], [-6.401, 2.588, -9.213], [-3.153, 2.58, -9.19], [-3.189, 0.63, -9.174], [-9.546, 2.586, -9.172], [-6.373, 3.23, -7.383], [-3.185, 3.229, -7.372], [-0.003, 5.186, -7.336], [-6.382, 5.185, -7.343], [-0.001, 3.232, -7.352], [-3.188, 5.185, -7.325], [-4.788, 0.633, -6.44], [-7.972, 0.637, -6.441], [-1.596, 0.637, -6.432], [-4.784, 2.59, -6.44], [-7.966, 2.594, -6.433], [-1.591, 2.592, -6.426], [-4.784, -0.001, -4.589], [-4.783, 3.236, -4.612], [-1.594, -0.0, -4.586], [-1.596, 3.238, -4.603], [-7.97, 0.001, -4.59], [-7.969, 3.238, -4.607], [-6.377, 2.599, -3.682], [-6.377, 0.642, -3.682], [-3.188, 2.599, -3.682], [-3.188, 0.642, -3.682], [0.0, 2.599, -3.682], [0.0, 0.642, -3.682], [-3.188, 0.002, -1.841], [-3.188, 3.239, -1.841], [0.0, 0.002, -1.841], [0.0, 3.239, -1.841], [-6.377, 0.002, -1.841], [-6.377, 3.239, -1.841], [-4.783, 2.599, -0.92], [-4.783, 0.642, -0.92], [-1.594, 2.599, -0.92], [-1.594, 0.642, -0.92], [-7.971, 2.599, -0.92], [-7.971, 0.642, -0.92], [-1.594, 0.002, 0.92], [-1.594, 3.239, 0.92], [-7.971, 0.002, 0.92], [-7.971, 3.239, 0.92], [-4.783, 0.002, 0.92], [-4.783, 3.239, 0.92], [-3.188, 2.599, 1.841], [-3.188, 0.642, 1.841], [0.0, 2.599, 1.841], [0.0, 0.642, 1.841], [-6.377, 2.599, 1.841], [-6.377, 0.642, 1.841], [0.0, 0.002, 3.682], [0.0, 3.239, 3.682], [-6.377, 0.002, 3.682], [-6.377, 3.239, 3.682], [-3.188, 0.002, 3.682], [-3.188, 3.239, 3.682], [-1.595, 2.601, 4.583], [-1.594, 0.644, 4.614], [-7.973, 2.596, 4.581], [-7.973, 0.642, 4.602], [-4.778, 2.601, 4.59], [-4.783, 0.644, 4.614], [-7.979, 5.188, 6.418], [-1.59, 5.198, 6.44], [-4.781, 5.197, 6.439], [-1.593, 3.244, 6.437], [-7.986, 3.235, 6.435], [-4.764, 3.239, 6.45], [-6.38, 2.591, 7.307], [-6.395, 0.645, 7.344], [-0.01, 2.585, 7.328], [-3.187, 0.646, 7.379], [-3.166, 2.603, 7.35], [-9.553, 0.632, 7.378], [-6.348, 3.268, 9.108], [-6.468, 5.215, 9.165], [-3.159, 5.248, 9.22], [-0.11, 3.248, 9.189], [-9.507, 0.062, 9.241], [-3.088, 3.286, 9.264], [-1.59, 0.891, 9.985], [-4.787, 0.701, 10.009], [-4.781, 2.707, 10.108], [-1.537, 2.633, 10.192], [-7.873, 2.781, 10.191], [-7.954, 0.46, 11.09], [-5.409, 0.631, 11.739], [-9.221, 3.21, 12.163], [-4.725, 3.451, 12.424], [-0.836, 0.61, 12.3], [-3.412, 0.712, 12.959], [-2.106, 3.216, 12.949], [-7.108, 1.908, 13.375], [-7.168, 4.498, 13.467], [-5.236, 0.557, 14.663], [-0.166, 1.872, 14.45], [-5.267, 3.123, 14.733], [-0.173, 4.53, 14.457], [-7.762, 0.599, 15.878], [-2.951, 1.897, 15.375], [-7.754, 3.19, 15.859], [-2.962, 4.481, 15.339], [-0.866, 0.593, 16.677], [-5.308, 1.863, 16.881], [-0.86, 3.192, 16.663], [-5.315, 4.468, 16.867], [-3.217, 0.57, 17.715], [-8.615, 1.886, 18.059], [-3.22, 3.184, 17.708], [-8.618, 4.482, 18.058], [-6.528, 0.579, 18.889], [-1.42, 1.885, 19.139], [-6.526, 3.184, 18.88], [-1.422, 4.481, 19.162], [-8.837, 0.589, 20.439], [-4.113, 1.876, 19.856], [-8.833, 3.179, 20.425], [-4.125, 4.47, 19.849], [-2.215, 0.599, 21.355], [-6.605, 1.888, 21.037], [-2.207, 3.157, 21.359], [-6.642, 4.472, 21.109]]}, "structure_relaxed_in_r2scan": {"lattice_angstrom": [[0.0, 5.194, 0.0], [-9.565, 0.0, 0.0], [-2.221, -1.626, 38.011]], "species": ["Pd", "Pd", "Pd", "Pd", "Pd", "Pd", "Pd", "Pd", "Ga", "V", "V", "N", "Pd", "Ga", "Ga", "N", "V", "N", "Ga", "N", "N", "Ga", "N", "Ga", "N", "N", "Ga", "Ga", "N", "Ga", "N", "N", "Ga", "Ga", "N", "Ga", "N", "N", "N", "Ga", "Ga", "Ga", "Ga", "N", "Ga", "N", "Ga", "N", "Ga", "N", "Ga", "N", "Ga", "N", "Ga", "N", "Ga", "N", "Ga", "N", "Ga", "N", "Ga", "N", "Ga", "N", "Ga", "N", "Ga", "N", "Ga", "N", "Ga", "N", "Ga", "N", "Ga", "N", "Ga", "N", "Ga", "N", "Ga", "N", "Ga", "N", "Ga", "N", "Ga", "N", "Ga", "Ga", "Ga", "N", "N", "N", "Ga", "N", "Ga", "N", "Ga", "N", "N", "Ga", "Ga", "N", "Ga", "N", "N", "N", "Ga", "V", "Ga", "Pd", "V", "Pd", "Pd", "Pd", "Pd", "Pd", "Pd", "Pd", "V", "V", "V", "V", "Pd", "Pd", "Pd", "Pd", "Pd", "Pd", "Pd", "Pd", "V", "V", "V", "V", "Pd", "Pd", "Pd", "Pd", "Pd", "Pd", "Pd", "Pd", "V", "V", "V", "V"], "cartesian_positions_angstrom": [[-2.427, 2.19, -15.754], [-2.39, 4.795, -15.702], [-7.644, 3.513, -15.355], [-7.492, 0.902, -15.39], [-0.473, 0.96, -14.505], [-5.17, 2.251, -14.813], [-5.084, 4.843, -14.777], [-0.379, 3.531, -13.959], [-3.087, 3.434, -13.723], [-3.17, 0.781, -13.008], [-6.377, 0.889, -12.928], [-6.41, 2.713, -12.736], [-8.61, 0.338, -12.489], [-8.249, 2.974, -12.071], [-1.422, 2.626, -11.941], [-1.851, 0.701, -11.858], [-4.785, 2.693, -11.976], [-4.771, 0.756, -11.912], [-7.99, 5.215, -10.161], [-1.577, 3.244, -10.102], [-4.757, 3.248, -10.153], [-1.595, 5.186, -10.084], [-7.986, 3.246, -10.087], [-4.778, 5.216, -10.089], [-6.378, 0.642, -9.203], [-0.017, 0.648, -9.17], [-6.406, 2.594, -9.225], [-3.163, 2.585, -9.196], [-3.197, 0.636, -9.169], [-9.547, 2.595, -9.17], [-6.372, 3.234, -7.377], [-3.189, 3.233, -7.362], [-0.003, 5.19, -7.343], [-6.384, 5.19, -7.361], [-0.004, 3.238, -7.336], [-3.194, 5.188, -7.333], [-4.792, 0.637, -6.436], [-7.97, 0.64, -6.438], [-1.6, 0.638, -6.428], [-4.787, 2.592, -6.444], [-7.967, 2.596, -6.439], [-1.596, 2.592, -6.429], [-4.785, -0.0, -4.596], [-4.783, 3.237, -4.604], [-1.595, -0.001, -4.592], [-1.596, 3.239, -4.595], [-7.97, 0.001, -4.598], [-7.968, 3.239, -4.601], [-6.377, 2.599, -3.682], [-6.377, 0.642, -3.682], [-3.188, 2.599, -3.682], [-3.188, 0.642, -3.682], [0.0, 2.599, -3.682], [0.0, 0.642, -3.682], [-3.188, 0.002, -1.841], [-3.188, 3.239, -1.841], [0.0, 0.002, -1.841], [0.0, 3.239, -1.841], [-6.377, 0.002, -1.841], [-6.377, 3.239, -1.841], [-4.783, 2.599, -0.92], [-4.783, 0.642, -0.92], [-1.594, 2.599, -0.92], [-1.594, 0.642, -0.92], [-7.971, 2.599, -0.92], [-7.971, 0.642, -0.92], [-1.594, 0.002, 0.92], [-1.594, 3.239, 0.92], [-7.971, 0.002, 0.92], [-7.971, 3.239, 0.92], [-4.783, 0.002, 0.92], [-4.783, 3.239, 0.92], [-3.188, 2.599, 1.841], [-3.188, 0.642, 1.841], [0.0, 2.599, 1.841], [0.0, 0.642, 1.841], [-6.377, 2.599, 1.841], [-6.377, 0.642, 1.841], [0.0, 0.002, 3.682], [0.0, 3.239, 3.682], [-6.377, 0.002, 3.682], [-6.377, 3.239, 3.682], [-3.188, 0.002, 3.682], [-3.188, 3.239, 3.682], [-1.596, 2.597, 4.589], [-1.595, 0.642, 4.604], [-7.974, 2.596, 4.592], [-7.973, 0.643, 4.592], [-4.778, 2.599, 4.6], [-4.782, 0.642, 4.608], [-7.98, 5.191, 6.421], [-1.597, 5.195, 6.443], [-4.785, 5.199, 6.45], [-1.597, 3.242, 6.427], [-7.985, 3.237, 6.436], [-4.766, 3.242, 6.449], [-6.38, 2.596, 7.333], [-6.397, 0.651, 7.331], [-0.014, 2.58, 7.335], [-3.187, 0.651, 7.368], [-3.168, 2.605, 7.364], [-9.562, 0.634, 7.353], [-6.335, 3.279, 9.125], [-6.488, 5.234, 9.173], [-3.176, 5.253, 9.226], [-0.13, 3.247, 9.173], [-9.5, 0.054, 9.227], [-3.091, 3.296, 9.243], [-1.587, 0.895, 9.986], [-4.807, 0.714, 9.997], [-4.757, 2.72, 10.138], [-1.532, 2.634, 10.187], [-7.823, 2.819, 10.289], [-7.992, 0.462, 11.07], [-5.448, 0.63, 11.746], [-9.275, 3.193, 12.163], [-4.699, 3.513, 12.431], [-0.863, 0.584, 12.32], [-3.428, 0.783, 12.966], [-2.132, 3.239, 12.974], [-7.126, 1.922, 13.288], [-7.185, 4.491, 13.402], [-5.258, 0.55, 14.625], [-0.218, 1.914, 14.411], [-5.324, 3.107, 14.7], [-0.211, 4.481, 14.434], [-7.772, 0.594, 15.79], [-2.988, 1.896, 15.406], [-7.764, 3.183, 15.8], [-3.003, 4.483, 15.338], [-0.874, 0.588, 16.662], [-5.362, 1.857, 16.848], [-0.866, 3.188, 16.672], [-5.355, 4.46, 16.829], [-3.254, 0.578, 17.722], [-8.553, 1.871, 18.018], [-3.258, 3.18, 17.714], [-8.557, 4.491, 18.022], [-6.464, 0.574, 18.916], [-1.39, 1.879, 19.112], [-6.467, 3.177, 18.903], [-1.381, 4.478, 19.126], [-8.783, 0.584, 20.394], [-4.08, 1.871, 19.88], [-8.779, 3.17, 20.373], [-4.069, 4.464, 19.884], [-2.122, 0.58, 21.356], [-6.531, 1.89, 21.067], [-2.136, 3.172, 21.354], [-6.575, 4.467, 21.149]]}}], "notes_on_the_results": {"notes": ["in all of its cells the two crystals have mixed, so the interface isn't abrupt: the barrier there is that of the mixed layer found, and not of the contact's own crystal and face, and the interface energy includes the heat of that reaction, as far as this thin cell and short search let it go", "the search could add or remove atoms at the chemical potentials given, as if from a reservoir, and the interface energy includes what that gained; had the two crystals been their only source, with pure elements left over, the same cells would give 1.58 J/m², or less if those elements reacted in turn"]}, "run_times": ["structure search with the learned potential PET-MAD, 2 runs (139 to 150 atoms): 732 to 820 s each on 16 vCPUs (AMD EPYC).", "r²SCAN relaxation in our DFT code, 2 runs (139 to 150 atoms): 169 to 341 s each on 16 vCPUs (AMD EPYC).", "r²SCAN single point in our DFT code (139 atoms): 613 s on 16 vCPUs (Intel Xeon).", "r²SCAN single point in our DFT code (150 atoms): 591 s on 16 vCPUs (AMD EPYC)."]}